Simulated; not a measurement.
{"formula": "Tl4Y3US8", "space_group": "R-3m", "property": "electric field gradients and quadrupole couplings", "method": {"name": "r²SCAN+rVV10", "program": "dft", "known_error": "In our tests on 74 crystals, none a known magnet or with a U, 83 quadrupole couplings lay typically 10% from the measured ones, but small ones can be far off, and in four salts with nearly degenerate d orbitals Fe's Mössbauer splittings were mostly 1.6 to 3 times too large."}, "notes": ["The gradients are for atoms at rest. Vzz is the tensor's principal value of largest size. A coupling is the size of eQVzz/h, for the isotope's tabulated quadrupole moment Q (Stone, IAEA, INDC(NDS)-0833, 2021). A site's number counts its element's sites in the structure's order.", "Spin–orbit coupling is left out, which can move the gradients at and beside Tl and U. In our tests it moved some heavy elements' by next to nothing, and Bi's in Bi₂Se₃ by over half.", "We haven't compared a gradient at Tl1 and Tl2 with measurement, so the known error doesn't cover it.", "The remaining notes are on the crystal's structure and ground state.", "A partly filled 5f shell has several states in r²SCAN, and a calculation can end in one that is up to 0.1 eV per atom above the lowest, with another gap and another ranking of the magnetic orders.", "The ground state's moments on uranium are the spins alone, without the orbital moments that spin–orbit coupling brings. The real moments on uranium, and their order, may be quite different, or they may vanish.", "r²SCAN puts the filled 5f levels of uranium too high and the empty ones too low, so the real gap may be much wider than r²SCAN's. The ground state leaves out spin–orbit coupling, which may narrow or close its gap.", "r²SCAN+rVV10 can choose the wrong magnetic order, or give one to a crystal that really has none."], "caution": "The crystal's structure or ground state is in some doubt; see the notes after the results.", "structure": {"cell": {"a": 8.048, "c": 22.371}, "sites": [["Tl", "3a", 0, 0, 0], ["Tl", "9e", 0.5, 0, 0], ["Y", "9d", 0.5, 0, 0.5], ["U", "3b", 0, 0, 0.5], ["S", "6c", 0, 0, 0.233], ["S", "18h", 0.1691, 0.8309, 0.5671]], "relaxed_in": "r²SCAN+rVV10", "starting_structure": "a calculated one from the Alexandria database"}, "values": {"sites": {"Tl1": {"Vzz_1e21_V_per_m2": -7.55, "asymmetry": 0.04}, "Tl2": {"Vzz_1e21_V_per_m2": -6.12, "asymmetry": 0.07}, "Y": {"Vzz_1e21_V_per_m2": 1.88, "asymmetry": 0.16}, "U": {"Vzz_1e21_V_per_m2": null}, "S1": {"Vzz_1e21_V_per_m2": 0.9, "asymmetry": 0.02, "Vzz_axis": "along c", "isotope": "33S", "quadrupole_coupling_size_MHz": 1.51, "highest_NQR_line_MHz": 0.756}, "S2": {"Vzz_1e21_V_per_m2": 1.49, "asymmetry": 0.76, "isotope": "33S", "quadrupole_coupling_size_MHz": 2.5, "highest_NQR_line_MHz": 1.37}}}, "ground_state": {"method": "r²SCAN+rVV10", "program": "dft", "energy_above_hull_meV_per_atom": 19, "magnetic_order": "antiferromagnetic", "kind_of_order_is_decided_in_this_method": false}, "notes_on_the_results": {"notes": ["In 10²¹ V/m², Vzz comes out as +13.6 (asymmetry 0.14) at U. That isn't given as a value, since the f shell may be partly filled, and this calculation can't be relied on for which of its orbitals are filled.", "By Löwdin's projections, S1's p orbital along the axis of Vzz holds 1.57 electrons, and the two across it 1.61 each on average; S2's p orbital along the axis of Vzz holds 1.55 electrons, and the two across it 1.58 each on average. These counts move charge from anions to cations, so they compare only between sites with like neighbours, and to about 0.03 electron. In our tests an imbalance of under 0.2 electron followed the gradient poorly.", "The gradients are those of the magnetic state, whose order, uneven filling of the orbitals or slight distortion can give a site a gradient or an asymmetry that the structure's symmetry forbids. Where it makes a site's atoms differ, the largest is given. Vzz runs from −1.39 to +1.49 at S2 and from −6.12 to −5.75 at Tl2. An NQR line leaves out the hyperfine field of that order, which would split it.", "The remaining notes are on the crystal's structure and ground state.", "The magnetic order is undecided, since the lowest states are too close to rank with confidence.", "The gap depends on the order: in r²SCAN+rVV10 and on the same k-points, another state, with a net moment of 3.0 μB per formula unit, has a gap that is 0.13 eV narrower."]}, "run_times": {"this_property": ["r²SCAN+rVV10 single point with electric field gradients (32 atoms, 64 k-points, spin-polarised): 34 min on 16 vCPUs (Intel Xeon).", "r²SCAN+rVV10 single point (32 atoms, 64 k-points, spin-polarised): 18 min on 16 vCPUs (AMD EPYC).", "Together these used 14 vCPU-hours."]}}